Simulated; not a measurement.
{"formula": "Sr5IrAg", "space_group": "C2/c", "property": "relaxed structure and formation energy", "method": {"name": "r²SCAN", "program": "our DFT code", "known_error": "On alloys and other crystals with few anions or none in our tests, it missed measured formation enthalpies by 0.05 eV per atom and volumes by 1.5% on average. Its competing phases and elements may have used any of our builds. Put on one zero, their energies agreed within 0.13 meV per atom in nine of ten, but about one magnetic run in fifty ended in another state."}, "notes": ["A learned potential took the relaxation's first steps, and DFT finished it. No distortion of lower symmetry was looked for, except any that an order of spins or orbitals brings, so the crystal may be unstable against one.", "The values with spin–orbit coupling rest on a further run, with no atom moved. All the others leave it out. In our tests on six compounds, our DFT code and VASP differed by 0.01 eV per atom on average in the coupling's effect on the formation energy.", "The hull is built from a list of measured and predicted phases of these elements, in the same method. Most of those were relaxed by a learned potential and then loosely by DFT, which in a few left the potential's cell as it was.", "In our tests the cohesive energies of 22 transition metals missed by 0.4 eV per atom on average, and a compound carries its elements' errors in proportion.", "The states at the Fermi level are averaged over about 0.1 eV.", "A label such as Sr1 counts that element's sites, in the structure's order.", "The formation energy is relative to fcc Sr (ferromagnetic in r²SCAN, unlike the real metal; the moments lower that metal by about 8 meV per Sr atom), fcc Ir and fcc Ag.", "Our list of phases has no other structure of this formula, so none was compared."], "structure": {"cell": {"a": 13.146, "b": 9.286, "c": 11.062, "beta": 113.62}, "sites": [["Sr", "4e", 0, 0.0897, 0.25], ["Sr", "8f", 0.0489, 0.2994, 0.966], ["Sr", "8f", 0.2359, 0.0693, 0.6379], ["Ir", "4a", 0, 0, 0], ["Ag", "4e", 0, 0.4391, 0.25]], "relaxed_in": "r²SCAN", "before_relaxation": {"source": "a calculated one from the Alexandria database", "space_group": "C2/c", "cell": {"a": 13.125, "b": 9.239, "c": 11.113, "beta": 112.98}, "sites": [["Sr", "4e", 0, 0.0903, 0.25], ["Sr", "8f", 0.0595, 0.2992, 0.9688], ["Sr", "8f", 0.2329, 0.0819, 0.6392], ["Ir", "4a", 0, 0, 0], ["Ag", "4e", 0, 0.4407, 0.25]]}}, "values": {"formation_energy_eV_per_atom": -0.14, "energy_above_hull_meV_per_atom": 78, "cohesive_energy_eV_per_atom": 2.85, "band_gap_eV": 0.0, "states_at_fermi_level_per_eV_per_atom": 0.56, "unenhanced_sommerfeld_coefficient_mJ_per_K2_per_mol_of_atoms": 1.33, "density_g_per_cm3": 3.96, "volume_Å3_per_atom": 44.19, "magnetic_order": "none", "formation_energy_with_spin_orbit_eV_per_atom": -0.12, "band_gap_with_spin_orbit_eV": 0.0, "states_at_fermi_level_with_spin_orbit_per_eV_per_atom": 0.57, "dimensions_of_bonding": 3, "is_polar": false, "nearest_neighbours_Å": {"Sr–Ir": 2.89, "Sr–Ag": 3.19}, "neighbours": {"Sr1": "2 Ir at 2.89 Å (146° apart) and 1 Ag at 3.25 Å", "Sr2": "1 Ir at 2.91 Å and 2 Ag at 3.28 and 3.69 Å", "Sr3": "1 Ir at 2.93 Å and 1 Ag at 3.19 Å (Ir–Sr–Ag 164°)", "Ir": "6 Sr (2 at 2.89, 2 at 2.91 and 2 at 2.93 Å) [octahedron, angles 86 to 94°]", "Ag": "7 Sr (5 at 3.19 to 3.28 and 2 at 3.69 Å)"}, "shortest_distances_of_other_pairs_Å": {"Sr–Sr": 3.96}, "lowest_mixture_of_other_formulas": [{"formula": "Sr6Ir", "space_group": "Pnma", "share_of_atoms": 0.6, "formation_energy_eV_per_atom": -0.158, "structure_is_from": "Alexandria"}, {"formula": "SrAg", "space_group": "Pnma", "share_of_atoms": 0.286, "formation_energy_eV_per_atom": -0.289, "structure_is_from": "the Materials Project"}, {"formula": "SrIr", "space_group": "P6_3/mmc", "share_of_atoms": 0.114, "formation_energy_eV_per_atom": -0.361, "structure_is_by_analogy": true}], "energy_above_that_mixture_meV_per_atom": 78}, "notes_on_the_results": {"notes": ["No moments survive from a start with parallel spins."]}, "run_times": {"relaxation_and_ground_state": ["The learned potential PET-MAD, first guess at the structure, which DFT may not use (14 atoms): 11 s on 4 vCPUs (Intel Xeon).", "Our DFT code, r²SCAN single point, 2 runs (14 atoms): 28 s (60 k-points, light settings) and 50 s (18 k-points, spin-polarised) on 4 vCPUs (Intel Xeon).", "Our DFT code, r²SCAN single point (14 atoms, 60 k-points, spin-polarised, light settings): 19 s on 16 vCPUs (Intel Xeon).", "Our DFT code, r²SCAN relaxation, 2 runs (14 atoms): 18 s (144 k-points, 2 steps) and 24 s (75 k-points, 5 steps) on 16 vCPUs (Intel Xeon).", "Our DFT code, r²SCAN single point with band energies (14 atoms, 75 k-points, bands at 114 k-points): 26 s on 16 vCPUs (Intel Xeon).", "Our DFT code, r²SCAN single point with density of states (14 atoms, 45 k-points, 360-point k-mesh for the density of states): 30 s on 16 vCPUs (AMD EPYC).", "Our DFT code, r²SCAN+SOC single point with density of states (14 atoms, 45 k-points, 360-point k-mesh for the density of states): 86 s on 16 vCPUs (Intel Xeon).", "Together these used 60 vCPU-minutes."]}}